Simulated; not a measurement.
{"material": "amorphous SiO₂/largely crystalline HfO₂ with an oxide layer of 75% Li and 25% V", "family": "dipole layers between amorphous silica and largely crystalline hafnia", "design": {"dopant": "V", "codopant": "Li", "share": 75}, "added_cations_1e14_per_cm2": {"Li": 5.44, "V": 1.81}, "method": "Learned potentials made this structure. NEP89 quenched the two films, and PET-MAD relaxed them, and then, with every mass set to 25 u, melted the middle of the stack at 5000 K, held it at 3200 K for 4.5 ps, cooled it to 1400 K in 9 ps and then to 100 K, and relaxed it. r²SCAN at 500 eV (PAW, Γ point, dipole correction) then relaxed it for up to 12 steps, towards 0.12 eV/Å. Atoms tagged 0 stayed where the potentials put them, and those tagged 2 moved as one body. The undoped stacks' and crystalline oxides' values were calculated beforehand in the DFT code, with the same PAW files. A threshold shift is the vacuum step of a blank, which is the same stack with a layer of HfO₂, less this stack's.", "check_against_measurements": "This method missed its check: for six elements, differences between mean shifts were 0.32 V off, where 0.25 was allowed and predicting no change gives 0.44. That supports a large change's direction, and not its size. The other quantities are unchecked. No measured shift was compared for Li. No measured shift was compared for V.", "limits": "There is no silicon channel, gate metal or fixed charge, and the layer was put at the interface by hand. The potentials have no explicit long-range electrostatics. PET-MAD's energies favour large dipoles more than r²SCAN's do, so it probably exaggerates differences between layers. The slab's free faces can set its gap. The melt's height is fixed by an assumed volume for each oxide, which the added thickness mostly repeats.", "note": "This is one small glass. Its step scatters from glass to glass by 0.6 to 1.2 V, depending on the layer, so only the mean of many is a prediction. A state's shares are as the DFT code divides it among the atoms, and another division would give other shares.", "zero_of_the_shifts": "The blank only adds HfO₂ to HfO₂, which should shift nothing, yet its vacuum step lies 0.26 ± 0.05 V from that of the stack with no layer, for an unknown cause. So the zero of these shifts is unsure by about that much, and those from the blank were mostly more negative than the measured ones.", "threshold_shift_of_all_cells_V": {"mean": -0.813, "standard_error": 0.087, "cells": 126, "mean_from_the_stack_with_no_layer": -0.547}, "r2SCAN": {"vacuum_step_hafnia_less_silica_eV": -0.758, "slab_gap_eV": 2.438, "highest_filled_state_shares": {"O": 0.96, "Si": 0.0, "Hf": 0.04, "Li": 0.0, "V": 0.0}, "lowest_empty_state_shares": {"O": 0.27, "Si": 0.0, "Hf": 0.02, "Li": 0.0, "V": 0.7}, "threshold_shift_V": -0.518, "largest_force_left_eV_per_angstrom": 0.086, "dopants": {"Li": {"effective_coordination_number": 3.43, "oxygen_bond_angstrom": 2.005, "share_of_its_oxygens_on_Si": 0.47, "share_of_its_oxygens_on_Hf": 0.79}, "V": {"effective_coordination_number": 4.04, "oxygen_bond_angstrom": 1.727, "share_of_its_oxygens_on_Si": 0.0, "share_of_its_oxygens_on_Hf": 0.75}}, "Si_O_Si_bridges": 43, "oxygens_on_one_Si": 10, "O_O_bonds": 0}, "structure_from_the_learned_potentials": {"cell_angstrom": [10.5, 10.5, 28.0], "elements": "O O O O O O Si O Si Si Si O O O O O Si Si Si O O O O O O Si Si Si O O O Si O O O O Si O O O O Si O O O O Si Si O O Si Si O O Si O O O O O Si Si Si Si O O O Si O O O Si O O Hf O O Hf Hf Hf O O O Hf O O O O Hf O O O Hf O O Hf O O O O Hf O Hf O O Hf O O O O O O Hf Hf Hf O Hf Hf O O O Hf Hf O Hf O O O Hf O Hf O O O O O O O O Hf Hf O O Hf Li O O O Li O Li Li O V O O Li O Li V", "tags": "0100011001001011101011011001110111101000011011110111000011000001101010102222111211211221221221212221112212222111221111111222111212112121212222111111111111111111", "positions_angstrom": [[2.609, 7.785, 8.193], [1.806, 3.632, 13.603], [5.663, 5.964, 8.41], [4.306, 8.141, 6.245], [8.296, 1.01, 6.081], [6.725, 7.564, 11.844], [9.545, 9.425, 11.953], [8.242, 5.737, 7.405], [5.286, 4.387, 8.344], [9.442, 2.767, 14.243], [10.488, 8.053, 6.359], [6.395, 3.799, 7.334], [4.828, 2.618, 12.388], [2.153, 3.563, 5.625], [5.198, 3.85, 9.882], [1.364, 9.775, 9.283], [4.424, 1.942, 13.84], [8.825, 5.439, 5.919], [1.295, 8.184, 8.991], [3.838, 4.085, 7.682], [5.106, 1.268, 10.198], [3.376, 0.685, 13.921], [0.274, 1.742, 5.915], [8.003, 9.883, 12.349], [2.78, 5.712, 12.054], [6.728, 1.001, 6.412], [0.624, 3.317, 6.159], [1.648, 5.15, 13.214], [7.869, 6.888, 9.615], [9.852, 10.417, 10.691], [6.477, 1.127, 8.04], [5.778, 0.194, 9.194], [0.19, 1.816, 14.712], [6.61, 9.708, 10.197], [7.179, 2.818, 11.128], [6.797, 8.0, 7.429], [0.492, 3.448, 9.322], [1.538, 8.068, 5.841], [9.853, 0.628, 8.109], [2.889, 5.972, 6.17], [6.051, 10.086, 5.988], [1.534, 5.789, 10.941], [9.524, 3.666, 10.039], [4.785, 4.361, 5.265], [1.379, 6.159, 14.418], [0.927, 1.912, 9.683], [5.567, 2.648, 10.924], [0.246, 0.446, 9.456], [9.567, 6.902, 5.621], [1.534, 4.568, 9.891], [6.602, 9.235, 11.761], [8.062, 6.817, 11.199], [9.976, 4.324, 5.589], [4.895, 9.647, 8.309], [7.15, 6.618, 8.222], [6.222, 2.207, 5.428], [7.047, 9.665, 14.834], [1.313, 7.254, 10.314], [7.487, 4.775, 5.156], [0.604, 3.731, 7.713], [3.409, 4.463, 6.148], [5.507, 8.925, 6.991], [6.265, 3.812, 5.714], [8.555, 3.691, 11.367], [0.423, 5.474, 12.103], [0.049, 7.833, 8.011], [9.238, 2.924, 12.618], [2.859, 7.511, 6.609], [8.127, 5.263, 11.66], [9.984, 9.557, 6.01], [9.3, 7.807, 11.571], [9.77, 0.587, 6.502], [8.863, 3.689, 20.83], [1.87, 8.94, 20.837], [7.113, 10.353, 21.316], [3.613, 1.294, 22.844], [8.506, 2.034, 17.618], [8.249, 8.411, 15.751], [1.94, 0.947, 18.588], [5.365, 2.441, 22.418], [9.712, 4.25, 14.798], [3.258, 2.576, 18.504], [3.618, 8.985, 22.795], [8.905, 9.44, 18.71], [7.12, 4.53, 19.158], [1.866, 6.218, 21.028], [7.116, 6.544, 22.84], [3.642, 5.001, 19.16], [7.114, 5.103, 21.314], [1.865, 3.69, 20.833], [8.976, 5.015, 17.278], [5.368, 3.687, 20.831], [3.614, 10.353, 21.319], [1.427, 4.172, 16.637], [8.864, 8.938, 20.834], [5.148, 3.679, 18.605], [0.116, 6.544, 22.842], [5.363, 0.966, 21.03], [7.115, 1.295, 22.84], [6.186, 7.49, 18.678], [1.864, 4.131, 18.679], [2.977, 8.883, 15.331], [8.864, 2.441, 22.415], [3.616, 3.736, 22.789], [1.731, 1.032, 16.656], [1.867, 7.689, 22.42], [1.865, 0.968, 21.029], [0.114, 1.296, 22.842], [3.617, 6.542, 22.84], [5.639, 5.021, 17.047], [3.594, 10.386, 19.201], [5.499, 10.027, 16.758], [0.115, 10.354, 21.318], [3.615, 5.103, 21.314], [7.246, 6.116, 17.823], [0.138, 4.988, 19.244], [5.203, 9.201, 18.601], [1.946, 2.67, 15.4], [5.732, 1.251, 14.549], [6.918, 6.896, 15.947], [5.366, 9.689, 12.643], [5.366, 7.69, 22.416], [1.865, 2.44, 22.418], [0.114, 8.986, 22.793], [7.103, 1.069, 16.414], [8.7, 7.732, 17.712], [9.531, 7.231, 14.923], [8.865, 0.965, 21.028], [10.45, 5.716, 15.908], [5.363, 8.938, 20.831], [4.895, 9.723, 14.672], [5.068, 7.624, 14.376], [5.366, 6.215, 21.025], [8.77, 10.139, 16.773], [7.112, 8.986, 22.79], [3.602, 8.092, 17.833], [7.115, 3.737, 22.792], [7.088, 10.181, 19.124], [0.112, 3.737, 22.789], [0.115, 5.105, 21.315], [8.866, 7.69, 22.419], [8.866, 6.217, 21.028], [0.178, 10.287, 19.116], [9.164, 3.533, 18.685], [1.59, 10.218, 13.997], [1.168, 7.125, 16.944], [0.532, 2.502, 18.75], [0.116, 9.421, 13.108], [7.383, 0.693, 13.622], [5.521, 5.085, 14.223], [5.093, 6.519, 12.713], [10.112, 1.092, 16.517], [3.6, 6.171, 15.957], [2.74, 7.612, 16.488], [8.139, 1.994, 14.866], [3.91, 2.976, 14.985], [0.173, 7.498, 13.443], [5.852, 2.362, 17.285], [5.559, 3.557, 15.725], [5.282, 6.222, 15.358]]}, "structure_after_r2SCAN": {"cell_angstrom": [10.5, 10.5, 28.0], "elements": "O O O O O O Si O Si Si Si O O O O O Si Si Si O O O O O O Si Si Si O O O Si O O O O Si O O O O Si O O O O Si Si O O Si Si O O Si O O O O O Si Si Si Si O O O Si O O O Si O O Hf O O Hf Hf Hf O O O Hf O O O O Hf O O O Hf O O Hf O O O O Hf O Hf O O Hf O O O O O O Hf Hf Hf O Hf Hf O O O Hf Hf O Hf O O O Hf O Hf O O O O O O O O Hf Hf O O Hf Li O O O Li O Li Li O V O O Li O Li V", "tags": "0100011001001011101011011001110111101000011011110111000011000001101010102222111211211221221221212221112212222111221111111222111212112121212222111111111111111111", "positions_angstrom": [[2.609, 7.785, 8.193], [1.848, 3.782, 13.516], [5.663, 5.964, 8.41], [4.306, 8.141, 6.245], [8.296, 1.01, 6.081], [6.735, 7.684, 11.836], [9.562, 9.519, 11.929], [8.242, 5.737, 7.405], [5.286, 4.387, 8.344], [9.478, 3.016, 14.206], [10.488, 8.053, 6.359], [6.395, 3.799, 7.334], [4.837, 2.791, 12.341], [2.153, 3.563, 5.625], [5.209, 3.882, 9.87], [1.383, 9.839, 9.225], [4.457, 2.183, 13.817], [8.825, 5.439, 5.919], [1.297, 8.244, 8.966], [3.838, 4.085, 7.682], [5.127, 1.309, 10.198], [3.418, 0.926, 13.901], [0.274, 1.742, 5.915], [8.038, 9.999, 12.334], [2.804, 5.832, 11.964], [6.728, 1.001, 6.412], [0.624, 3.317, 6.159], [1.679, 5.298, 13.138], [7.873, 6.935, 9.604], [9.858, 10.469, 10.647], [6.477, 1.127, 8.04], [5.772, 0.213, 9.195], [0.213, 2.075, 14.709], [6.655, 9.762, 10.172], [7.209, 2.878, 11.103], [6.797, 8.0, 7.429], [0.491, 3.513, 9.32], [1.538, 8.068, 5.841], [9.853, 0.628, 8.109], [2.889, 5.972, 6.17], [6.051, 10.086, 5.988], [1.543, 5.882, 10.882], [9.515, 3.761, 9.996], [4.785, 4.361, 5.265], [1.44, 6.35, 14.308], [0.916, 1.976, 9.695], [5.596, 2.7, 10.908], [0.264, 0.504, 9.439], [9.567, 6.902, 5.621], [1.529, 4.661, 9.834], [6.634, 9.36, 11.756], [8.06, 6.912, 11.193], [9.976, 4.324, 5.589], [4.895, 9.647, 8.309], [7.15, 6.618, 8.222], [6.222, 2.207, 5.428], [7.083, 9.918, 14.768], [1.3, 7.364, 10.311], [7.487, 4.775, 5.156], [0.604, 3.731, 7.713], [3.409, 4.463, 6.148], [5.507, 8.925, 6.991], [6.265, 3.812, 5.714], [8.562, 3.791, 11.335], [0.437, 5.568, 12.042], [0.049, 7.833, 8.011], [9.291, 3.064, 12.573], [2.859, 7.511, 6.609], [8.118, 5.354, 11.643], [9.984, 9.557, 6.01], [9.305, 7.9, 11.562], [9.77, 0.587, 6.502], [8.922, 4.129, 20.724], [1.929, 9.38, 20.731], [7.172, 10.793, 21.21], [3.672, 1.734, 22.738], [8.564, 2.388, 17.573], [8.364, 8.744, 15.655], [1.999, 1.34, 18.533], [5.424, 2.881, 22.312], [9.75, 4.522, 14.695], [3.31, 2.983, 18.419], [3.677, 9.425, 22.69], [8.96, 9.804, 18.615], [7.186, 4.934, 19.067], [1.925, 6.658, 20.922], [7.175, 6.984, 22.734], [3.705, 5.419, 19.045], [7.174, 5.543, 21.208], [1.924, 4.13, 20.727], [9.038, 5.351, 17.171], [5.427, 4.127, 20.725], [3.673, 10.793, 21.213], [1.473, 4.47, 16.535], [8.924, 9.378, 20.728], [5.197, 4.078, 18.528], [0.175, 6.984, 22.736], [5.422, 1.406, 20.924], [7.174, 1.735, 22.734], [6.322, 7.894, 18.591], [1.92, 4.547, 18.58], [3.026, 9.142, 15.292], [8.923, 2.881, 22.309], [3.675, 4.176, 22.684], [1.791, 1.323, 16.612], [1.926, 8.129, 22.314], [1.924, 1.408, 20.923], [0.173, 1.736, 22.736], [3.676, 6.982, 22.734], [5.717, 5.39, 16.955], [3.665, 10.791, 19.106], [5.548, 10.368, 16.69], [0.174, 10.794, 21.212], [3.674, 5.543, 21.208], [7.341, 6.493, 17.724], [0.197, 5.403, 19.134], [5.262, 9.564, 18.532], [1.99, 2.931, 15.358], [5.779, 1.514, 14.503], [7.002, 7.246, 15.845], [5.41, 9.905, 12.594], [5.425, 8.13, 22.31], [1.924, 2.88, 22.312], [0.173, 9.426, 22.687], [7.147, 1.409, 16.4], [8.804, 8.084, 17.616], [9.622, 7.515, 14.849], [8.924, 1.405, 20.922], [10.513, 5.986, 15.814], [5.422, 9.378, 20.725], [4.946, 9.989, 14.638], [5.115, 7.908, 14.306], [5.425, 6.655, 20.919], [8.832, 10.486, 16.68], [7.172, 9.426, 22.684], [3.681, 8.403, 17.819], [7.174, 4.177, 22.686], [7.152, 10.593, 19.008], [0.171, 4.177, 22.683], [0.174, 5.545, 21.209], [8.925, 8.13, 22.313], [8.925, 6.657, 20.922], [0.215, 10.694, 19.016], [9.23, 3.906, 18.607], [1.635, 10.448, 13.927], [1.257, 7.353, 16.892], [0.592, 2.906, 18.675], [0.155, 9.572, 13.06], [7.432, 0.929, 13.573], [5.592, 5.37, 14.173], [5.056, 6.715, 12.679], [10.164, 1.407, 16.506], [3.674, 6.496, 15.876], [2.819, 7.899, 16.473], [8.156, 2.283, 14.821], [3.952, 3.248, 14.933], [0.269, 7.673, 13.381], [5.905, 2.736, 17.224], [5.591, 3.878, 15.65], [5.375, 6.524, 15.3]]}, "run_times": ["melt and quench of 2 cells with the learned potential PET-MAD, 64 runs (160 atoms): 2,052 to 5,844 s each on 4 vCPUs (AMD EPYC, Intel Xeon).", "r²SCAN relaxation, 127 runs (160 atoms): 99 to 671 s each on 16 vCPUs (AMD EPYC, Intel Xeon).", "HSE06 single point, 4 runs (160 atoms): 463 to 882 s each on 16 vCPUs (AMD EPYC, Intel Xeon)."]}